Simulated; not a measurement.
{"formula": "LiF", "space_group": "Fm-3m", "property": "sound speeds, the Debye temperature, and rough estimates of the thermal conductivity", "method": {"name": "Christoffel's equation for sound, starting from the crystal as relaxed in LAK", "program": "VASP 6.6.1", "run_in": "LAK", "by_quantity": ["Debye temperature, longitudinal speed of sound, transverse speed of sound: LAK, from the elastic constants"], "in_general": "The elastic constants, from strained cells in the ground state's own method, give the speeds and the Debye temperature. Cahill's model gives the conductivity of a glass, and Slack's formula a rough one for the crystal, with no scattering calculated and the anharmonicity guessed from Poisson's ratio. In our test on 51 measured crystals, with r²SCAN's elastic constants, Slack's was typically off by a factor of 2.6, either way. The ground state's own program gives the stresses. Our own scripts fit the elastic constants to them, and apply the published formulas.", "as_run": ["VASP left the PAW compensation charge out of the functional (LNOAUGXC), except in each run's rough start in PBEsol.", "The strained cells have a finer grid for the orbitals than the relaxation had (PREC = Accurate)."]}, "values": {"longitudinal_sound_speed_of_a_polycrystal_in_km/s": 7.53, "shear_sound_speed_of_a_polycrystal_in_km/s": 4.57, "Debye_mean_of_the_sound_speeds_in_km/s": 5.03, "highest_sound_speed_in_any_direction_in_km/s": 7.87, "lowest_sound_speed_in_any_direction_in_km/s": 4.03, "acoustic_impedance_of_a_polycrystal_in_MRayl": 20.4, "Debye_temperature_from_the_elastic_constants_in_K": 751, "least_lattice_thermal_conductivity_at_300_K_by_Cahill's_model_in_W/(m_K)": 1.68, "lattice_thermal_conductivity_at_300_K_by_Slack's_formula_in_W/(m_K)": 43.5}, "structure": {"cell": {"a": 3.995}, "sites": [["Li", "4a", 0, 0, 0], ["F", "4b", 0.5, 0.5, 0.5]], "relaxed_in": "LAK", "starting_structure": "a measured one from the Crystallography Open Database"}, "notes_on_the_results": {"notes": ["Sound, from the elastic constants by VASP's LAK: in a polycrystal 7.53 km/s lengthwise and 4.57 in shear, from a bulk modulus of 78.1 GPa, a shear modulus of 56.6 GPa and a density of 2.71 g/cm³. Its acoustic impedance is 20.4 MRayl.", "The three waves' speeds in km/s are 7.10, 4.98 and 4.98 along a. Over all directions they range from 4.03 to 7.87.", "Debye temperature: 751 K, from a mean speed of 5.03 km/s, which is over the single crystal's directions and weights the slowest waves most.", "Cahill's model gives 1.68 W/(m K) at 300 K for the conductivity that its lattice would have as a glass, which is roughly the least that it could have.", "Slack's formula gives 43 W/(m K) at 300 K, for 2 atoms in the primitive cell and a Grüneisen parameter of 1.32, which is only guessed from Poisson's ratio, 0.21. No scattering of phonons was calculated.", "VASP left the PAW compensation charge out of the functional (LNOAUGXC), except in each run's rough start in PBEsol. The crystal was first relaxed again with that setting, which made its volume 0.3% smaller. This calculation doesn't test the error that LNOAUGXC itself brings.", "The strained cells have a finer grid for the orbitals than the relaxation had (PREC = Accurate).", "Each strained cell's stress is from a further run on its relaxed atoms, which was restarted until that stress changed by under 0.004 GPa."]}, "run_times": {"this_calculation": ["VASP, LAK single point for the elastic constants, 4 runs (2 atoms): from 33 s (7×7×7 k-mesh, light settings) to 3.4 min (10×10×10 k-mesh, restarted until its stress was steady) on 4 vCPUs, summing to 7.5 min.", "The learned potential PET-OMat, finite-difference Hessian to precondition DFT's relaxation for the elastic constants, 3 runs (2 atoms): 1 to 14 s each on 4 vCPUs, summing to 17 s.", "VASP, LAK relaxation for the elastic constants (2 atoms, 7×7×7 k-mesh, 3 steps): 76 s on 4 vCPUs (AMD EPYC).", "VASP, LAK relaxation in a fixed cell for the elastic constants, 2 runs (2 atoms, 10×10×10 k-mesh, 1 step): 1.8 to 1.9 min each on 4 vCPUs (AMD EPYC).", "Together these used 51 vCPU-minutes."]}}